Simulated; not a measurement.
{"step": "(EtCp)* → cyclo[C(CHCH3)CHCHCHCH]* + H*", "abbreviations": {"EtCp": "ethylcyclopentadienyl, C7H9"}, "face": "IrSi(011)", "about": "Part of a network of reactions for the thermal atomic layer deposition of IrSi on itself. The slab was cut from the crystal at rev-vdW-DF2's lattice (a = 5.556, b = 3.295, c = 6.265 Å), and is 7.4 Å thick, with its lowest 50% of atoms held and Si outermost. In rev-vdW-DF2 it had the lowest surface energy, by only 1 to 3%, of 38 endings of 9 low-index faces that aren't polar, each in its smallest cell, at chemical potentials midway between those of the film's equilibria with its two neighbouring solids. In rev-vdW-DF2's tests of this slab with Cl, CO and an adatom, a finer k-mesh than the energies' moved an energy of adsorption by up to 0.03 eV (1.6%), and more held layers by 0.07 eV (4.1%), where the percentages are of those energies' mean size.", "method": "Plane-wave PAW DFT in our DFT code. rev-vdW-DF2 made the structures and vibrations, from starts that learned potentials proposed, and r²SCAN+rVV10, optB88-vdW and RPBE are single points on those structures. optB88-vdW is close kin to rev-vdW-DF2, so their agreement shows little, and RPBE has no dispersion, so it binds large fragments too weakly. A star marks what is adsorbed. Each fragment is alone in its cell on a clean face, where a film that grows is crowded and rough. Energies are electronic, with no zero-point energy unless they say so. The slab is Ir48Si48, with its lowest 48 atoms held, in a cell of 1.57 nm² by 25 Å, with a dipole correction. Its k-mesh is 2×2 shifted for structures and 2×2 shifted for energies, which are extrapolated from a Gaussian smearing of 0.2 eV. Each energy had a search for lower electronic states. rev-vdW-DF2's also tested for a magnet, and the other methods have spin only where it found one. Wavenumbers are with the slab held still, so by the reduced mass the stretch of a bond to one of its atoms is too low, by up to about half where that atom is much the lighter. Reactants and products are each at their lowest found, and apart, from runs that aren't among those timed here. Atoms count as bonded within 1.22 times the sum of their covalent radii plus 0.1 Å, and hollows of different stacking aren't told apart.", "search": "The learned potential PET-MAD began 18 scans and 40 guesses with the bonds half made, and refined the lowest, which it also tried at 24 other places. Another learned potential climbed from 32 copies of the lowest tops. DFT tried 3 of the lowest paths, and a lower one may exist. Moves between sites and conformers are taken to be faster than the step. One calculator jumped between all these structures, which is the likely cause of any warning on its trajectory's energy.", "known_errors": ["Against 15 barriers of small molecules on Ru, Rh, Ir and NiAl, derived from measurements (three are those of functionals that match molecular beams, one of them RPBE), the mean absolute error was 0.41 eV (46% of the mean size) in rev-vdW-DF2, 0.50 (55%) in r²SCAN+rVV10, 0.35 (39%) in optB88-vdW and 0.16 (18%) in RPBE. On average rev-vdW-DF2 put the 7 from the gas 0.56 eV (77%) too low, the 5 splittings on the surface 0.29 eV (31%) too low and the 3 recombinations 0.28 eV (22%) too high. In rev-vdW-DF2, 29 differences between them of over 0.2 eV (0.87 on average) were 58% off, and 86% had the right sign. So rev-vdW-DF2 missed our pass mark (0.2 eV and 25%, with differences under 50% off and 85% right in sign). RPBE met it. Trends between faces are barely tested. No measured case had a halogen, a precursor or a large ligand, or was on Mo or a silicide.", "A random 162 steps were searched again on PET-MAD alone, about three times as hard and from another seed. In rev-vdW-DF2 its top was over 0.1 eV lower (about 14% of a typical barrier) in 24, and that much higher in 11. Only 10 of the lower ones were converged saddles that lead to the products, and those were at most 0.5 eV lower.", "As a test of the program alone, VASP made r²SCAN+rVV10 single points on the same structures for 1099 steps of smaller fragments without spin. Its barriers differed from our DFT code's by a mean 0.004 eV (0.6% of their mean size), and by at most 0.03."], "outcome": "The top is a saddle that was converged on DFT's forces, with a negative curvature along its mode. DFT relaxations from its two sides gave the structures before and after it. Those could stop at 0.05 eV/Å, so either may be a shelf and no true minimum.", "top_above_the_reactants_eV": {"rev-vdW-DF2": 0.35, "r²SCAN+rVV10": 0.31, "optB88-vdW": 0.49, "RPBE": 0.76, "range": "0.45 eV, 94% of their mean size (0.18 eV without RPBE)"}, "reaction_energy_eV": {"rev-vdW-DF2": -0.13, "r²SCAN+rVV10": -0.27, "optB88-vdW": -0.06, "RPBE": 0.19, "range": "0.46 eV, 283% of their mean size (0.21 eV without RPBE)", "signs": "differ, but only by RPBE's"}, "rates": {"about": "By transition-state theory, at kT/h over the highest in free energy of the top and the two sides, with no tunnelling, diffusion or count of equivalent paths. Where two fragments meet, a constant is per site, and is to be multiplied by both coverages. The adsorbate's atoms vibrate harmonically on a rigid slab, with imaginary modes and those under 50 cm⁻¹ raised to that, which understates the entropy of what is loosely bound.", "°C": [200, 300, 400], "forward": {"rev-vdW-DF2_zero_point_change_to_the_top_eV": -0.16, "rev-vdW-DF2_prefactor_over_the_top_at_300_°C_per_s": "1.8e+12", "log10_rate_constant_per_s": {"rev-vdW-DF2": [10.1, 10.6, 10.9], "r²SCAN+rVV10": [10.6, 10.9, 11.2], "optB88-vdW": [8.7, 9.3, 9.8], "RPBE": [5.7, 6.9, 7.8], "range": [4.9, 4.0, 3.4], "range_without_RPBE": [1.9, 1.6, 1.4]}}, "backward": {"rev-vdW-DF2_zero_point_change_to_the_top_eV": -0.06, "rev-vdW-DF2_prefactor_over_the_top_at_300_°C_per_s": "4.7e+12", "log10_rate_constant_per_s": {"rev-vdW-DF2": [8.2, 9.0, 9.5], "r²SCAN+rVV10": [7.1, 8.1, 8.8], "optB88-vdW": [7.4, 8.4, 9.0], "RPBE": [7.2, 8.2, 8.9], "range": [1.1, 0.9, 0.7], "range_without_RPBE": [1.1, 0.9, 0.7]}}}, "in_rev-vdW-DF2": {"apart": {"(EtCp)*": "C to 1 Si (×2); C to 1 Ir", "cyclo[C(CHCH3)CHCHCHCH]*": "C to 1 Si (×2); C to 1 Ir", "H*": "H to 1 Ir"}, "along_the_path": {"before": {"eV_against_the_top_on_the_structures_mesh": -0.31, "parting_C5–H7_Å": 1.11, "bonded": "C to 1 Si (×2); C to 1 Ir"}, "top": {"eV_against_the_top_on_the_structures_mesh": 0.0, "parting_C5–H7_Å": 1.41, "bonded": "H to 1 Ir; C to 1 Si (×2); C to 1 Ir (×2)"}, "after": {"eV_against_the_top_on_the_structures_mesh": -0.3, "parting_C5–H7_Å": 2.37, "bonded": "H to 1 Ir; C to 1 Si (×2); C to 1 Ir (×2)"}}, "at_the_top": {"bonds_to_the_slab_Å": {"H7–Ir(s)": [1.87], "C9–Si(s)": [2.03], "C11–Ir(s)": [2.49], "C13–Ir(s)": [2.37], "C15–Si(s)": [1.99]}, "own_bonds_Å": {"C1–C5": 1.51, "C5–C8": 1.4, "C8–C9": 1.47, "C9–C11": 1.5, "C11–C13": 1.4, "C8–C15": 1.48, "C13–C15": 1.51}, "bader_charge_e": -0.81, "bader_charges_e": {"C1": 0.02, "C5": -0.05, "C8": 0.0, "C9": -0.47, "C11": -0.09, "C13": -0.09, "C15": -0.52}, "work_function_eV": {"clean": 4.95, "with_it": 4.39}, "d_band_centre_of_the_bonded_atoms_when_clean_eV": -2.11, "largest_move_of_a_slab_atom_Å": 0.19, "wavenumbers_cm-1": "746i 100 113 153 157 166 222 253 330 343 469 483 589 632 681 768 777 819 838 854 901 914 924 944 974 1013 1037 1059 1083 1131 1159 1199 1216 1284 1325 1364 1407 1427 1432 1514 2928 2983 3001 3002 3014 3030 3094 3115", "structure_Å": "C1 0.00 0.00 2.73; H2 -0.09 -0.14 3.82; H3 -0.66 0.83 2.45; H4 -0.38 -0.91 2.24; C5 1.43 0.29 2.34; H6 1.78 1.32 2.50; H7 1.41 0.28 0.93; C8 2.41 -0.71 2.34; C9 2.08 -2.12 2.08; H10 1.39 -2.65 2.75; C11 3.39 -2.77 1.73; H12 3.57 -3.85 1.76; C13 4.38 -1.80 1.62; H14 5.45 -2.01 1.61; C15 3.81 -0.44 1.97; H16 4.40 0.19 2.66; Ir(s) 1.68 -0.09 -0.88; Si(s) 1.41 -2.30 0.18; Ir(s) 3.73 -2.12 -0.64; Si(s) 3.90 0.29 0.12"}}, "run_times": ["a search for a fragment's poses with the learned potential PET-MAD (112 atoms): 651 s on 16 vCPUs (AMD EPYC).", "a search for a step's saddles with the learned potential PET-MAD (112 atoms): 1,319 s on 16 vCPUs (Intel Xeon).", "rev-vdW-DF2 search for a saddle and its ends in our DFT code, with the learned potential PET-MAD choosing the steps, 2 runs (112 atoms): 501 to 1,101 s each on 16 vCPUs (AMD EPYC, Intel Xeon).", "rev-vdW-DF2 relaxation of a slab in our DFT code (96 atoms): 55 s on 16 vCPUs (AMD EPYC).", "rev-vdW-DF2 single point on a slab in our DFT code, with a search for lower electronic states, 3 runs (96 to 112 atoms): 29 to 850 s each on 16 vCPUs (AMD EPYC, Intel Xeon).", "r²SCAN+rVV10 single point on a slab in our DFT code, with a search for lower electronic states, 2 runs (96 to 112 atoms): 116 to 238 s each on 16 vCPUs (AMD EPYC).", "optB88-vdW single point on a slab in our DFT code, with a search for lower electronic states, 2 runs (96 to 112 atoms): 31 to 59 s each on 16 vCPUs (AMD EPYC, Intel Xeon).", "RPBE single point on a slab in our DFT code, with a search for lower electronic states, 2 runs (96 to 112 atoms): 21 to 38 s each on 16 vCPUs (AMD EPYC).", "searches for saddles and their ends with a learned potential, and not DFT (112 atoms): 18 s on one shared H100.", "rev-vdW-DF2 force constants of an adsorbate by finite differences in our DFT code, 3 runs (112 atoms): 611 to 1,462 s each on 16 vCPUs (AMD EPYC, Intel Xeon)."]}